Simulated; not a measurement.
{"step": "H in the O vacancy → the vacancy + H on a nearby anion, in a cell of charge +1", "site": "a vacancy of O", "place": "3.2 Å into the amorphous Al₂O₃ from interface 1, monolayer WSe₂ under amorphous Al₂O₃", "stack": "amorphous Al₂O₃ on monolayer WSe₂", "series": ["the step H in the O vacancy → the vacancy + H on a nearby anion, in a cell of charge +1, at the O vacancy of amorphous Al₂O₃ in a stack of amorphous Al₂O₃ on monolayer WSe₂, by its depth at interface 1, monolayer WSe₂ under amorphous Al₂O₃"], "model": "The clean cell has 220 atoms and is 13.2 × 11.4 Å in the plane. It repeats 6 Å of monolayer WSe₂ and 13 Å of amorphous Al₂O₃, with no vacuum. The periodic stack alternates unstrained monolayer WSe₂ with amorphous Al₂O₃, whose outermost O atoms are 11 Å apart, across van der Waals gaps. The oxide's faces have 2.7 H atoms per nm², in six hydroxyl groups and one water molecule that is bound to Al. The oxide was melted and quenched alone, between flat walls, on the learned potential NEP89, and then annealed on the learned potential PET-MAD, while a restraint kept the film from polarising along the normal. This one was chosen from 8 that r²SCAN+rVV10 relaxed, by their energies, gaps, built-in fields and odd coordinations. r²SCAN+rVV10 aged it by keeping whichever of 126 local disturbances lowered it, and relaxed its atoms and its period. It is one model of many possible local structures.", "method": "Plane-wave PAW DFT in our DFT code, with waves that fade out about a cutoff of 510 eV and end at 561, the one k-point (¼, ¼, ¼) and 0.01 eV of Gaussian smearing. A model of springs sketched routes for this step, with its possible partners and the sides from which they meet. A learned potential followed those, and proposed 4 routes. The meta-GGA r²SCAN took a single point at each one's top, and relaxed the ends of the lowest 1, with all atoms free in a fixed lattice. It ran a climbing-image nudged elastic band of five inner images on 1 of them. The screened hybrid HSE06 then relaxed that route's ends and band again. The values in the double range-separated hybrid HISS are single points on HSE06's structures. In this stack r²SCAN has rVV10 and HSE06 has D3(BJ), and the others have no dispersion. A charge's periodic images are removed by this study's own solution of Komsa and Pasquarello's model for layered dielectrics. A band edge is the bulk's in the same functional, lined up by the potential in its layer. In the model that corrects for periodic images, the sheet has its bulk crystal's permittivities over one layer's spacing, and a further 0.6 Å of vacuum, with smoothed edges, parts it from the insulator on each side. That width was fitted to the far atoms' potentials in 58 charged states of such stacks with glasses, and in five with h-BN. Every functional's start, top and end were solved with a search for lower electronic states. This is one step at one site of one model, and another mechanism can be lower. The energies have no vibrations, tunnelling or temperature.", "known_errors": "Against 10 measured activation energies of H₂'s reaction with dangling bonds and of the H's loss, with zero-point terms, HSE06 was 0.35 eV off on average (16% of their size). That missed our marks, but beat predicting no change between like cases. The others' mean misses were: HISS 0.36 eV (17%), r²SCAN 0.39 eV (18%). At the Si and Ge of a channel, its barriers counted from H₂ in the gas were on average 0.33 eV too low (21%), and its energies to free an H atom 0.48 eV too high (18%). Some of the measured barriers count from H₂ dissolved in the oxide, which could move that first error by 0.1 eV (6%) either way. Those are all in Si, SiGe, SiC or SiO₂, and no other material's, passivant's or step's energy was checked. In 162 cases drawn at random, a wider search from another seed found a top over 0.1 eV lower in r²SCAN for 11, by up to 1.05 eV (65% of its barrier). In 124 cases, VASP's r²SCAN barrier on the same structures differed by 0.01 eV on average (0.9%).", "notes": ["In HSE06 and r²SCAN the program warned that an end may lie above its minimum, which would make the barrier from it too low.", "In HSE06 and r²SCAN an atom over 5 Å away moves by over 0.4 Å between the ends, so the energies may include a change in the stack itself.", "In HSE06 and r²SCAN the top still has the end's bonds unstretched. They change between other images, where a top of their own wasn't climbed, and could be higher.", "In HSE06 the path dips at least 0.07 eV under its end on that side of the top, so the barrier from that dip is higher."], "conventions": "The reaction energy is the end's less the start's. Each is this route's own local minimum, with the reactants or the products side by side, and their lowest form can lie well under it. Atoms keep their numbers in the clean stack, but for added ones and the site's own H, which follow those, and z runs across the layers. Each near atom is given in one periodic image, so a bond may cross the cell's edge. An IAO charge is an atom's charge in our DFT code's intrinsic atomic orbitals. This thin cell's gap is wider than the bulk's, so it can hold a carrier on atoms that it would leave in a thick layer.", "bonds_in_HSE06": {"broken": ["Se30–Al106", "Al78–H221", "Al100–O142"], "formed": ["O174–H221"]}, "barrier_eV": {"HSE06": 2.83, "HISS": 3.09, "r²SCAN": 2.96}, "reverse_barrier_eV": {"HSE06": 0.6, "HISS": 0.69, "r²SCAN": 0.61}, "reaction_energy_eV": {"HSE06": 2.23, "HISS": 2.4, "r²SCAN": 2.34}, "agreement_of_the_functionals": {"spread_of_the_barrier": "0.26 eV, or 9% of HSE06's barrier", "all_give_the_reaction_energy_one_sign": true}, "paths": {"HSE06": {"distance_along_it_angstrom": [0.0, 1.3, 2.73, 4.31, 5.95, 7.3, 9.03], "uncorrected_energy_eV": [0.0, 0.48, 2.81, 2.15, 2.13, 2.22, 2.2], "lengths_angstrom": {"Se30–Al106": [2.5, 2.54, 2.6, 2.55, 2.56, 3.21, 3.49], "Al78–H221": [1.7, 1.72, 2.83, 4.18, 4.31, 4.53, 4.59], "Al100–O142": [2.1, 2.18, 2.24, 2.57, 2.75, 2.76, 2.75], "Al110–H221": [2.26, 2.21, 2.11, 2.36, 2.36, 2.33, 2.34], "O174–H221": [2.6, 2.14, 0.98, 0.98, 0.99, 0.99, 0.98]}}, "r²SCAN": {"distance_along_it_angstrom": [0.0, 1.33, 2.8, 4.37, 6.23, 7.45, 9.07], "uncorrected_energy_eV": [0.0, 0.53, 2.93, 2.28, 2.28, 2.33, 2.32], "lengths_angstrom": {"Se30–Al106": [2.51, 2.58, 2.62, 2.57, 2.58, 3.28, 3.5], "Al78–H221": [1.7, 1.7, 2.86, 4.23, 4.32, 4.55, 4.6], "Al100–O142": [2.1, 2.2, 2.25, 2.6, 2.75, 2.76, 2.75], "Al110–H221": [2.24, 2.3, 2.12, 2.36, 2.36, 2.34, 2.35], "O174–H221": [2.6, 2.14, 0.99, 0.98, 0.99, 0.99, 0.99]}}}, "hydrogen's_vibrations_in_r²SCAN": {"moving_atoms_with_all_others_held": ["H221"], "harmonic_modes_per_cm": {"start": [882, 968, 1452], "top": ["418i", 1136, 3126], "end": [759, 1099, 3251]}, "zero_point_energy_to_add_eV": {"barrier": {"H": 0.06, "D": 0.042}, "reverse_barrier": {"H": -0.053, "D": -0.037}, "reaction_energy": {"H": 0.112, "D": 0.079}}}, "rates": {"about": "Estimates as (kT/h) exp(−barrier/kT), with any zero-point term above, and with no entropy or tunnelling. They are for atoms that already lie as at that end, so the supply of a reactant isn't in them. A barrier under 0.15 eV has none, nor has a path with no top between its ends, or an end that is held or that lies over a dip. The isotope ratio is from the harmonic partition functions of the modes above. An error of 0.1 eV is a factor of 18 at 125 °C, and of 6 at 400 °C.", "forward at 125 °C": {"log10_per_second": {"HSE06": -23.7, "HISS": -27.0, "r²SCAN": -25.3}, "spread_in_decades": 3.3, "rate_over_that_with_D_for_every_moving_H": 0.7}, "forward at 400 °C": {"log10_per_second": {"HSE06": -8.5, "HISS": -10.4, "r²SCAN": -9.5}, "spread_in_decades": 1.9, "rate_over_that_with_D_for_every_moving_H": 0.9}, "reverse at 125 °C": {"log10_per_second": {"HSE06": 6.0, "HISS": 4.9, "r²SCAN": 5.9}, "spread_in_decades": 1.1, "rate_over_that_with_D_for_every_moving_H": 1.7}, "reverse at 400 °C": {"log10_per_second": {"HSE06": 9.1, "HISS": 8.4, "r²SCAN": 9.0}, "spread_in_decades": 0.7, "rate_over_that_with_D_for_every_moving_H": 1.5}}, "electrons_in_HSE06": {"gap of monolayer WSe₂, eV": 1.75, "start": {"iao_charges": {"H221": -0.27, "Al78": 1.21, "Al106": 1.22, "Al110": 1.32, "Al109": 1.31, "O174": -0.88}}, "top": {"iao_charges": {"H221": 0.37, "Al78": 0.97, "Al106": 1.17, "Al110": 1.18, "Al109": 1.09, "O174": -0.77}, "localised orbitals over the valence edge of monolayer WSe₂": [{"eV": 0.13, "spin": "both", "filling": 1.0, "largest_shares": {"Al78": 0.21, "Al109": 0.12, "H221": 0.12, "O184": 0.09}}]}, "end": {"iao_charges": {"H221": 0.4, "Al78": 1.09, "Al106": 1.06, "Al110": 1.16, "Al109": 1.25, "O174": -0.73}, "localised orbitals over the valence edge of monolayer WSe₂": [{"eV": -0.37, "spin": "both", "filling": 1.0, "largest_shares": {"Al106": 0.17, "Al78": 0.15, "Al110": 0.11, "O184": 0.09}}]}}, "ends_in_HSE06": {"start": [{"atom": "H221", "bonds_angstrom": {"Al78": 1.698}}, {"atom": "Al78", "bonds_angstrom": {"H221": 1.698, "O170": 1.7, "O116": 1.758, "O120": 1.797}, "bond_angles_degrees": [90.0, 104.0, 105.2, 110.9, 119.6, 121.7]}, {"atom": "Al106", "bonds_angstrom": {"O147": 1.703, "O184": 1.763, "O116": 1.792, "Se30": 2.504}, "bond_angles_degrees": [87.4, 105.3, 107.0, 109.5, 113.8, 130.5]}, {"atom": "Al110", "bonds_angstrom": {"O174": 1.767, "O117": 1.776, "O164": 1.796, "O205": 1.828}, "bond_angles_degrees": [86.3, 88.7, 98.2, 108.7, 118.3, 132.8]}, {"atom": "Al109", "bonds_angstrom": {"O151": 1.752, "O120": 1.783, "O184": 1.799, "O199": 1.813}, "bond_angles_degrees": [84.7, 99.5, 105.9, 112.2, 118.1, 135.0]}, {"atom": "O174", "bonds_angstrom": {"Al110": 1.767, "Al94": 1.822, "Al103": 1.948}, "bond_angles_degrees": [91.0, 114.2, 152.1]}], "end": [{"atom": "H221", "bonds_angstrom": {"O174": 0.984}}, {"atom": "Al78", "bonds_angstrom": {"O170": 1.7, "O116": 1.75, "O120": 1.789}, "bond_angles_degrees": [108.2, 115.9, 117.7]}, {"atom": "Al106", "bonds_angstrom": {"O147": 1.711, "O184": 1.779, "O116": 1.873}, "bond_angles_degrees": [84.2, 120.8, 144.1]}, {"atom": "Al110", "bonds_angstrom": {"O117": 1.786, "O164": 1.806, "O205": 1.878, "O174": 1.922}, "bond_angles_degrees": [83.1, 87.5, 88.7, 109.1, 123.5, 126.3]}, {"atom": "Al109", "bonds_angstrom": {"O151": 1.766, "O184": 1.8, "O120": 1.81, "O199": 1.813}, "bond_angles_degrees": [83.0, 99.2, 105.5, 114.5, 118.4, 131.4]}, {"atom": "O174", "bonds_angstrom": {"H221": 0.984, "Al110": 1.922, "Al94": 1.976, "Al103": 2.103}, "bond_angles_degrees": [85.3, 90.3, 102.6, 108.2, 112.1, 142.9]}]}, "near_atoms_in_HSE06_angstrom": {"start": {"H221": [1.01, -1.36, -0.41], "O174": [0.0, 0.24, 1.37], "Al110": [1.74, 0.17, 1.09], "Al94": [-1.69, -0.4, 1.17], "Al106": [0.15, -0.24, -2.85], "O193": [-2.52, 1.03, 0.34], "Al78": [0.23, -2.61, -1.24], "Al98": [-2.0, 1.67, -1.18], "O142": [-1.21, -2.01, 2.22], "O117": [2.83, 1.1, 0.04], "O184": [1.84, -0.17, -2.35], "O116": [-0.62, -1.83, -2.57], "O176": [-0.96, 3.03, -0.72], "O197": [0.16, 2.78, 1.91], "O164": [2.42, -1.23, 1.99], "Al103": [0.27, 1.26, 3.01], "Al109": [2.73, -1.61, -1.74], "O205": [2.28, 1.2, 2.5], "Al49": [0.51, -2.12, 2.87], "O207": [0.5, -0.59, 3.79], "O192": [1.18, -3.23, 1.54], "Al74": [-1.05, 3.76, 0.98], "O120": [1.8, -3.11, -1.96], "O151": [3.58, -2.01, -0.26], "Al105": [2.88, -2.85, 1.14], "Al107": [3.29, -0.16, 3.27], "Al100": [-2.93, -2.46, 3.34], "Se30": [0.1, 0.1, -5.33]}, "top, those over 0.1 Å from the start": {"H221": [0.0, 0.0, 0.0], "O174": [-0.01, 0.14, 0.98], "Al110": [1.87, 0.09, 0.99], "Al94": [-1.86, -0.46, 1.17], "Al106": [0.22, -0.29, -2.72], "Al78": [0.31, -2.54, -1.21], "O117": [2.93, 1.16, 0.04], "O184": [1.96, -0.05, -2.49], "Al103": [0.38, 1.37, 3.1], "Al109": [2.66, -1.49, -1.6], "O205": [2.17, 1.12, 2.48], "O207": [0.41, -0.49, 3.7], "O151": [3.64, -1.97, -0.19], "Se30": [0.08, -0.02, -5.3]}, "end, those over 0.1 Å from the start": {"H221": [-0.23, 1.27, 0.91], "O174": [-0.13, 0.34, 1.21], "Al110": [1.74, 0.01, 0.95], "Al94": [-1.91, -0.52, 1.16], "Al106": [0.31, -0.39, -1.96], "O193": [-2.62, 1.0, 0.39], "Al78": [0.25, -2.77, -1.21], "Al98": [-2.15, 1.56, -1.19], "O142": [-1.09, -1.96, 2.03], "O184": [2.02, -0.21, -2.42], "O116": [-0.65, -1.92, -2.45], "O176": [-1.07, 2.93, -0.67], "O197": [0.08, 2.68, 1.88], "O164": [2.26, -1.35, 2.01], "Al103": [0.27, 1.19, 3.09], "Al109": [2.75, -1.72, -1.75], "O205": [2.1, 1.04, 2.48], "O207": [0.38, -0.63, 3.76], "O192": [1.17, -3.38, 1.52], "Al74": [-1.16, 3.72, 1.01], "O120": [1.82, -3.26, -1.91], "Al105": [2.85, -2.98, 1.11], "Al107": [3.17, -0.23, 3.27], "Al100": [-3.28, -2.66, 3.55], "Se30": [0.33, 0.34, -5.37]}}, "run_times": ["r²SCAN relaxation in our DFT code (220 atoms): 133 s on 16 vCPUs (AMD EPYC).", "r²SCAN single point with a search for lower states in our DFT code, 4 runs (220 atoms): 331 to 584 s each on 16 vCPUs (AMD EPYC, Intel Xeon, Intel Xeon 6975P-C).", "sketches of the reaction's routes from a model of springs: 3 s on 2 vCPUs (Intel Xeon).", "searches for saddles and their ends with a learned potential, and not DFT (220 atoms): 29 s on one shared H100.", "r²SCAN single point in our DFT code, 4 runs (220 atoms): 42 to 87 s each on 16 vCPUs (AMD EPYC, AMD EPYC 9755, Intel Xeon).", "r²SCAN relaxation of a reaction's end in our DFT code, 2 runs (220 atoms): 489 to 608 s each on 16 vCPUs (Intel Xeon).", "r²SCAN elastic band in our DFT code (220 atoms): 1,144 s on 16 vCPUs (AMD EPYC).", "HSE06 relaxation in our DFT code (220 atoms): 34 s on one H200.", "HSE06 single point with a search for lower states in our DFT code (220 atoms): 45 s on one H200.", "HSE06 relaxation of a reaction's end in our DFT code, 2 runs (220 atoms): 382 to 512 s each on 16 vCPUs (AMD EPYC, Intel Xeon).", "HSE06 elastic band in our DFT code (220 atoms): 1,938 s on 32 vCPUs (AMD EPYC).", "HSE06 single point with a search for lower states in our DFT code, 3 runs (220 atoms): 694 to 1,090 s each on 32 vCPUs (AMD EPYC).", "HISS single point with a search for lower states in our DFT code, 3 runs (220 atoms): 804 to 1,806 s each on 32 vCPUs (AMD EPYC, Intel Xeon).", "HISS single point with a search for lower states in our DFT code (220 atoms): 72 s on one H100.", "r²SCAN displacements of hydrogen in our DFT code, 3 runs (220 atoms): 150 to 338 s each on 16 vCPUs (AMD EPYC, Intel Xeon)."]}